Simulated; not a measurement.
{"material": "amorphous HfO₂", "defect": "Si in place of O", "method": "These results are calculated by density functional theory, in the hybrid HSE06 unless a key names another functional. The film is modelled by 6 periodic cells, with no surface, which were chosen from 12 for a low energy and a wide gap. First the learned potential PET-MAD-S 1.6 quenched them from the melt at about 70 K/ps, with springs to keep hot anions from pairing. r²SCAN then aged each by keeping whichever of over 100 local disturbances lowered it, and r²SCAN+rVV10 relaxed it to zero stress. Plain r²SCAN then relaxed its atoms once more. Each site is a random O atom of a cell. The film only relaxes about the defect, and isn't melted or annealed with it, so an impurity that was there during growth may be bonded otherwise. Our plane-wave PAW DFT code relaxed each charge at fixed volume and spin, first in r²SCAN (500 eV) from distorted starts and from the neighbouring charges' structures, and then in HSE06 (450 eV) from the best of those, at Γ. Spin–orbit coupling and zero-point motion are left out. Charged cells have Kumagai and Oba's correction, and vertical levels that of Gake et al., both in our own code, with the film's dielectric constants from perturbation theory in r²SCAN, at Γ in one to three of its cells.", "known_error": "In our tests, mostly on vacancies, H and main-group guests in oxides and nitrides, a site's thermodynamic level in HSE06 moved by 0.05 eV in VASP at the same structures (root mean square), by 0.2 in a cell four times as large, and by 0.2 with 60% more starts, which moved a mean of six sites by 0.1. Most hardly moved, and a few by 1 eV or more. Those starts moved HSE06's vertical levels by 0.4 eV, and formation energies in both HSE06 and r²SCAN by 0.2, apart from two sites in Si₃N₄. Where we compared them, HSE06's gaps of such cells lay from about 1.5 eV under measured ones (SiO₂ and AlN) to about 1 over (Nb₂O₅), so whether a level near an edge is in a real film's gap isn't settled.", "check_against_measurements": "In HSE06, eleven vertical levels in amorphous oxides were 0.9 eV from measured absorption, photoemission and detrapping energies (root mean square), which misses our bar of 0.6, though an absorption also has the attraction that these leave out. The error in a change was 1.2 eV, against 2.1 for predicting none. HSE06's thermodynamic levels in two silicate glasses failed against redox potentials in melts: under 80% of pairs were in order, and changes were worse than predicting none. A melt compensates each charge and these cells don't, and the errors follow the defect's charge, by about 1 eV for each unit.", "definitions": "A level is the Fermi level at which two relaxed charges are equal in energy, whatever barrier lies between them. A vertical level keeps the atoms of its first charge, and has no attraction between electron and hole. Each method's edges are its own highest filled and lowest empty levels of the same cell with nothing added. They can be tail states, and they and the film's own traps can lie on the miscoordinated atoms that a fast quench leaves. U is the level at which a charge gains an electron less that at which it loses one. It is given only at sites where every carrier is on or beside the defect, so its mean needn't be the difference of the mean levels. A carrier counts as spread if under about half of it lies in a sphere of 15 atoms' volume. So small a cell can't hold a shallow, hydrogen-like state. A state with no unpaired electron is spin-restricted. Each method has its own state of each charge, which is the lowest that it found, except that one with a spread carrier has to be 0.7 eV lower to count, and one with a carrier trapped elsewhere 0.5 eV. Charges that weren't tried can be lower, as the film itself can trap further carriers. A bond is any contact within 0.45 Å of the covalent radii's sum that no third atom bridges at over 80°. Formation energies have the Fermi level at the method's own valence edge, and exchange atoms with Si and O₂ molecules. They leave out what the glass itself gained, where undoing the defect shows a gain. An atom's spin or share is that in its Voronoi cell.", "charges_tried": ["+2", "+1", "0", "−1", "−2"], "site": "4 of 6", "place_angstrom": [2.91, 1.73, 6.24], "bonds_of_the_O_that_was_there_in_r2scan": "Hf at 1.94, Hf at 2.09, Hf at 2.27 Å", "the_host_cells_atoms_by_number_of_bonds_in_r2scan": {"Hf": {"5": 1, "6": 12, "7": 23}, "O": {"2": 1, "3": 48, "4": 23}}, "structure_before_relaxing_made_from_the_r2scan_host": {"lattice_angstrom": [[10.731, 0.354, -0.204], [0.352, 11.184, -0.263], [-0.196, -0.263, 11.079]], "positions_angstrom": {"Hf1": [8.15, 4.39, 10.36], "Hf2": [6.52, 8.17, 0.96], "Hf3": [5.05, 9.75, 4.28], "Hf4": [5.68, 4.62, 1.51], "Hf5": [9.13, 2.59, 6.93], "Hf6": [9.93, 0.0, 9.22], "Hf7": [9.82, 0.9, 3.98], "Hf8": [9.76, 9.43, 1.29], "Hf9": [4.0, 7.22, 2.78], "Hf10": [4.37, 0.43, 7.4], "Hf11": [1.1, 4.89, 3.71], "Hf12": [6.21, 9.71, 9.57], "Hf13": [2.88, 9.16, 7.96], "Hf14": [6.88, 1.65, 9.15], "Hf15": [8.8, 4.62, 2.67], "Hf16": [0.75, 5.02, 8.54], "Hf17": [2.84, 2.95, 1.49], "Hf18": [4.22, 3.53, 9.6], "Hf19": [8.93, 1.56, 1.19], "Hf20": [5.09, 0.73, 1.25], "Hf21": [7.72, 10.66, 6.11], "Hf22": [0.79, 6.07, 0.69], "Hf23": [3.02, 6.62, 5.92], "Hf24": [1.5, 8.84, 3.81], "Hf25": [3.48, 6.77, 10.52], "Hf26": [1.32, 0.41, 6.57], "Hf27": [8.81, 7.66, 9.38], "Hf28": [3.44, 3.35, 5.3], "Hf29": [8.58, 8.11, 4.08], "Hf30": [6.67, 1.88, 3.67], "Hf31": [6.2, 4.93, 4.94], "Hf32": [9.03, 5.56, 6.01], "Hf33": [1.25, 0.03, 1.23], "Hf34": [10.7, 8.42, 6.75], "Hf35": [1.67, 1.64, 9.66], "Hf36": [5.88, 6.75, 8.15], "O37": [5.63, 9.95, 0.49], "O38": [5.1, 6.67, 1.01], "O39": [7.47, 6.11, 9.5], "O40": [10.81, 1.42, 2.28], "O41": [2.19, 3.48, 8.79], "O42": [7.95, 0.95, 5.09], "O43": [9.07, 11.05, 2.36], "O44": [10.54, 1.93, 5.62], "O45": [8.76, 2.49, 3.21], "O46": [7.03, 6.04, 6.59], "O47": [2.13, 6.72, 3.82], "O48": [0.91, 9.97, 7.49], "O49": [4.83, 2.74, 2.04], "O50": [7.5, 5.55, 1.09], "O51": [7.88, 6.13, 4.14], "O52": [3.53, 10.28, 5.97], "O53": [2.49, 0.38, 8.3], "O54": [5.38, 7.78, 9.98], "O55": [5.5, 0.1, 5.78], "O56": [1.67, 4.58, 1.75], "O57": [1.22, 2.21, 0.44], "O58": [6.34, -0.13, 8.14], "O59": [2.55, 7.16, 1.2], "O60": [5.06, 2.26, 8.2], "O61": [8.18, 8.28, 2.1], "O62": [4.12, 7.58, 7.42], "O63": [6.98, 1.55, 1.65], "O64": [10.22, 4.3, 7.11], "O65": [2.44, 3.2, 3.6], "O66": [9.73, 9.28, 8.5], "O67": [1.78, 5.71, 10.11], "O68": [10.23, 11.03, 0.0], "O69": [3.05, 0.75, 1.72], "O70": [9.72, 6.76, 7.74], "O71": [7.91, 3.78, 5.74], "O72": [10.1, 5.19, 10.02], "O73": [3.5, 1.85, 10.62], "O74": [8.49, 0.78, 7.7], "O75": [9.36, 9.54, 5.64], "O76": [4.84, 5.41, 3.28], "O77": [4.58, 10.01, 8.48], "O78": [1.73, 8.3, 5.84], "O79": [1.09, 10.66, 4.57], "O80": [3.34, 9.27, 3.18], "O81": [6.86, 3.97, 3.11], "O82": [3.91, 4.5, 0.41], "O83": [5.89, 0.49, 10.49], "O84": [5.64, 8.46, 2.71], "O85": [1.08, 9.51, 1.84], "O86": [5.39, 2.95, 4.89], "O87": [10.1, 4.61, 4.29], "O88": [6.19, 3.38, 10.49], "O89": [7.15, 8.39, 8.21], "O90": [10.33, 7.99, -0.09], "O91": [2.65, 8.36, 9.71], "O92": [4.42, 7.64, 4.81], "O93": [6.98, 9.12, 4.89], "O94": [10.78, 1.75, 8.21], "O95": [1.06, -0.29, 10.27], "O96": [4.49, 5.06, 6.08], "O97": [8.91, 12.51, 9.95], "O98": [8.02, 9.16, -0.31], "O99": [4.52, 5.47, 9.13], "O100": [-0.42, 8.39, 3.39], "O101": [1.52, 6.6, 7.56], "O102": [5.43, 0.21, 3.24], "O103": [2.0, 4.79, 5.6], "O104": [8.94, 3.34, 11.97], "O105": [10.29, 6.02, 2.15], "O106": [8.04, 3.32, 8.59], "O107": [10.03, 7.14, 5.25], "Si108": [2.91, 1.73, 6.24]}}, "gap_in_hse06_ev": 5.55, "gap_in_r2scan_ev": 4.42, "levels": [{"charges": "+2/+1", "above_valence_edge_in_hse06_ev": 3.65, "below_conduction_edge_in_hse06_ev": 1.9, "above_valence_edge_in_r2scan_ev": 2.74}, {"charges": "+1/0", "above_valence_edge_in_hse06_ev": 3.66, "below_conduction_edge_in_hse06_ev": 1.89, "above_valence_edge_in_r2scan_ev": 2.93}, {"charges": "0/−1", "above_valence_edge_in_hse06_ev": 4.59, "below_conduction_edge_in_hse06_ev": 0.96, "above_valence_edge_in_r2scan_ev": 3.76, "notes_on_hse06": ["Here the spin changes on the atoms beside the Si, and hardly on the Si itself."]}, {"charges": "−1/−2", "above_valence_edge_in_hse06_ev": 4.76, "below_conduction_edge_in_hse06_ev": 0.79, "above_valence_edge_in_r2scan_ev": 4.16, "notes_on_hse06": ["Here the spin changes on the atoms beside the Si, and hardly on the Si itself."]}], "vertical_levels": [{"from_charge": "+1", "to_charge": "+2", "above_valence_edge_in_hse06_ev": 2.29, "below_conduction_edge_in_hse06_ev": 3.26}, {"from_charge": "+1", "to_charge": "0", "above_valence_edge_in_hse06_ev": 4.5, "below_conduction_edge_in_hse06_ev": 1.05}, {"from_charge": "0", "to_charge": "+1", "above_valence_edge_in_hse06_ev": 2.79, "below_conduction_edge_in_hse06_ev": 2.76}, {"from_charge": "0", "to_charge": "−1", "above_valence_edge_in_hse06_ev": 5.32, "below_conduction_edge_in_hse06_ev": 0.23}, {"from_charge": "−1", "to_charge": "0", "above_valence_edge_in_hse06_ev": 3.72, "below_conduction_edge_in_hse06_ev": 1.83}, {"from_charge": "−2", "to_charge": "−1", "above_valence_edge_in_hse06_ev": 2.53, "below_conduction_edge_in_hse06_ev": 3.02}], "u_by_charge_in_hse06_ev": {"+1": 0.01, "0": 0.93, "−1": 0.17}, "states_in_hse06": [{"charge": "+2", "unpaired_electrons": 0, "carriers": "on or beside the defect", "lowest_of_the_charges_tried_at_fermi_levels": "below 3.65 eV", "formation_energy_in_r2scan_ev": 1.81, "correction_included_in_hse06_ev": 0.47, "bonds_of_the_added_Si": "O at 1.63, O at 1.72, Hf at 2.70 Å", "new_bonds_between_anions": ["O65–Si108 at 1.63 Å", "O86–Si108 at 1.72 Å"], "other_minima": [{"uncorrected_energy_over_this_in_hse06_ev": 0.18, "unpaired_electrons": 0}, {"uncorrected_energy_over_this_in_hse06_ev": 0.99, "unpaired_electrons": 2}], "unpaired_electrons_tried_in_either_method": [0, 2], "starts": {"HSE06": 3, "r²SCAN": 18}, "largest_force_ev_per_angstrom": 0.015, "relaxed_positions_of_atoms_that_moved_over_0.15_angstrom": {"Hf1": [8.41, 4.62, 10.55], "Hf2": [6.59, 7.91, 0.87], "Hf3": [5.25, 9.42, 4.25], "Hf4": [5.68, 4.36, 1.66], "Hf5": [9.07, 2.8, 7.13], "Hf6": [9.88, 0.07, 8.98], "Hf7": [9.44, 0.72, 4.18], "Hf8": [9.97, 9.23, 0.94], "Hf9": [3.99, 6.96, 2.83], "Hf10": [4.35, 0.37, 7.58], "Hf11": [1.51, 4.36, 4.18], "Hf13": [2.65, 9.24, 8.26], "Hf14": [6.88, 1.72, 9.37], "Hf15": [8.87, 4.4, 2.6], "Hf16": [0.81, 5.4, 8.34], "Hf17": [2.61, 2.68, 1.36], "Hf18": [4.26, 3.57, 9.87], "Hf19": [9.52, 1.44, 1.08], "Hf20": [5.21, 0.51, 1.41], "Hf21": [7.73, 10.53, 6.29], "Hf22": [0.93, 5.5, 0.56], "Hf23": [3.02, 6.86, 6.01], "Hf24": [1.45, 9.04, 3.53], "Hf26": [1.32, 0.4, 6.33], "Hf27": [8.77, 7.78, 9.17], "Hf28": [3.42, 3.59, 6.82], "Hf29": [8.63, 8.1, 3.78], "Hf30": [6.18, 1.74, 3.85], "Hf31": [6.29, 5.14, 5.0], "Hf32": [9.08, 5.68, 5.92], "Hf33": [1.7, -0.54, 0.52], "Hf34": [10.64, 8.66, 6.46], "Hf35": [1.55, 2.04, 9.44], "O37": [5.8, 9.77, 0.62], "O39": [7.48, 6.26, 9.61], "O40": [11.51, 1.68, 0.82], "O41": [2.37, 3.77, 8.6], "O42": [7.58, 0.88, 5.07], "O43": [9.68, 11.0, 2.09], "O44": [10.28, 1.76, 5.76], "O45": [9.5, 2.37, 3.02], "O46": [7.13, 6.22, 6.59], "O47": [2.54, 6.09, 4.09], "O48": [0.83, 10.09, 7.32], "O49": [4.78, 2.5, 2.16], "O50": [7.38, 5.41, 1.25], "O52": [3.24, 10.3, 6.52], "O53": [2.55, 1.55, 7.56], "O55": [5.38, -0.42, 6.07], "O56": [1.56, 4.4, 2.19], "O57": [1.37, 3.57, -0.13], "O58": [6.28, -0.05, 8.33], "O59": [2.54, 6.85, 1.31], "O60": [4.96, 2.4, 8.2], "O61": [8.31, 8.26, 1.81], "O62": [4.05, 7.72, 7.63], "O63": [7.02, 1.16, 2.2], "O64": [10.27, 4.45, 7.02], "O65": [2.34, 2.54, 3.43], "O66": [9.32, 9.52, 7.93], "O67": [1.85, 5.88, 9.97], "O68": [10.66, 10.74, -0.46], "O69": [3.16, 0.5, 1.39], "O70": [9.84, 6.94, 7.55], "O71": [7.87, 3.91, 5.83], "O72": [10.17, 5.2, 9.66], "O73": [3.25, 1.85, 10.47], "O74": [8.34, 0.93, 7.64], "O75": [9.52, 9.98, 5.17], "O76": [5.03, 5.29, 3.37], "O77": [4.34, 10.28, 8.81], "O78": [1.61, 8.23, 5.41], "O79": [1.04, 10.83, 4.25], "O80": [3.42, 8.94, 3.27], "O81": [6.92, 3.69, 3.38], "O82": [3.86, 4.32, 0.66], "O83": [5.84, 0.51, 10.67], "O84": [5.84, 8.15, 2.74], "O85": [1.28, 9.38, 1.56], "O86": [4.56, 2.38, 5.25], "O87": [10.25, 4.82, 4.16], "O88": [6.08, 3.28, 10.66], "O89": [6.94, 8.46, 8.14], "O90": [10.39, 7.86, -0.46], "O91": [2.67, 8.7, 10.26], "O92": [4.63, 7.5, 4.95], "O93": [7.21, 9.04, 4.86], "O94": [10.52, 1.96, 8.41], "O95": [1.35, -0.15, 9.64], "O96": [4.67, 5.12, 6.36], "O97": [8.85, 12.17, 10.0], "O98": [8.13, 9.27, -0.51], "O100": [-0.25, 8.08, 3.05], "O101": [1.51, 7.43, 7.77], "O102": [5.09, 0.01, 3.48], "O103": [1.97, 5.09, 6.44], "O104": [8.63, 3.05, 11.87], "O105": [9.85, 5.57, 1.19], "O106": [8.06, 3.37, 8.86], "O107": [9.89, 7.34, 5.13], "Si108": [2.96, 1.92, 4.81]}}, {"charge": "+1", "unpaired_electrons": 1, "carriers": "on or beside the defect", "lowest_of_the_charges_tried_at_fermi_levels": "above 3.65 eV and below 3.66 eV", "formation_energy_in_r2scan_ev": 4.54, "correction_included_in_hse06_ev": 0.14, "bonds_of_the_added_Si": "O at 1.65, Hf at 2.65, Hf at 2.69 Å", "new_bonds_between_anions": ["O65–Si108 at 1.65 Å"], "atoms_with_most_spin": [{"atom": "Si108", "spin": 0.45}], "other_minima": [{"uncorrected_energy_over_this_in_hse06_ev": 0.51, "unpaired_electrons": 1}, {"uncorrected_energy_over_this_in_hse06_ev": 0.67, "unpaired_electrons": 1}], "unpaired_electrons_tried_in_either_method": [1, 3], "starts": {"HSE06": 3, "r²SCAN": 21}, "largest_force_ev_per_angstrom": 0.042, "relaxed_positions_of_atoms_that_moved_over_0.15_angstrom": {"Hf1": [8.38, 4.55, 10.53], "Hf4": [5.63, 4.44, 1.79], "Hf5": [9.27, 2.75, 7.12], "Hf7": [9.58, 0.72, 4.18], "Hf8": [9.83, 9.2, 1.04], "Hf9": [4.06, 7.11, 2.92], "Hf11": [1.5, 4.55, 4.23], "Hf13": [2.61, 9.17, 8.6], "Hf15": [8.84, 4.36, 2.6], "Hf16": [0.82, 5.37, 8.35], "Hf17": [2.52, 2.68, 1.48], "Hf18": [4.26, 3.54, 9.92], "Hf19": [9.28, 1.38, 1.15], "Hf22": [0.91, 5.44, 0.56], "Hf23": [3.02, 7.04, 6.12], "Hf24": [1.4, 8.61, 3.53], "Hf25": [3.48, 6.73, 10.74], "Hf26": [1.38, -0.18, 6.15], "Hf27": [8.72, 7.74, 9.23], "Hf28": [3.66, 3.71, 6.77], "Hf29": [8.3, 8.0, 3.79], "Hf30": [6.07, 1.74, 3.94], "Hf31": [6.27, 4.88, 5.1], "Hf33": [1.55, -0.49, 0.84], "Hf34": [10.55, 8.71, 6.61], "Hf35": [1.64, 1.9, 9.43], "O40": [11.35, 1.62, 1.11], "O41": [2.44, 3.63, 8.5], "O42": [7.72, 1.04, 4.95], "O43": [9.45, 10.95, 2.17], "O44": [10.47, 1.56, 5.87], "O45": [9.48, 2.39, 3.07], "O47": [2.27, 6.55, 4.08], "O49": [4.64, 2.61, 2.24], "O50": [7.38, 5.25, 1.25], "O53": [2.36, 1.05, 7.66], "O55": [5.5, 0.27, 5.74], "O56": [1.63, 4.51, 2.24], "O57": [1.4, 3.49, -0.07], "O59": [2.57, 6.87, 1.39], "O60": [4.86, 2.41, 8.11], "O61": [8.23, 8.09, 1.79], "O62": [3.99, 7.79, 7.76], "O63": [6.93, 1.33, 2.07], "O64": [10.39, 4.45, 6.99], "O65": [2.14, 2.62, 3.58], "O66": [9.42, 9.48, 8.18], "O67": [1.87, 5.8, 10.0], "O68": [10.52, 10.78, -0.28], "O69": [3.07, 0.59, 1.52], "O70": [9.83, 6.9, 7.62], "O71": [8.09, 3.85, 5.83], "O72": [10.19, 5.16, 9.67], "O73": [3.3, 1.84, 10.61], "O74": [8.35, 0.97, 7.69], "O75": [9.59, 10.2, 5.44], "O76": [4.97, 5.36, 3.49], "O77": [4.26, 10.29, 8.66], "O78": [1.57, 8.58, 5.6], "O79": [1.04, 10.59, 4.03], "O80": [3.37, 9.05, 3.16], "O81": [6.91, 3.68, 3.35], "O82": [3.89, 4.44, 0.65], "O84": [5.87, 8.32, 2.85], "O85": [1.11, 9.22, 1.64], "O86": [5.26, 3.15, 5.37], "O87": [10.28, 4.95, 4.16], "O88": [6.11, 3.23, 10.54], "O89": [6.92, 8.4, 8.17], "O90": [10.32, 7.86, -0.39], "O91": [2.61, 8.62, 10.45], "O92": [4.51, 7.7, 4.97], "O93": [7.09, 9.23, 4.92], "O94": [10.49, 2.0, 8.66], "O95": [1.31, -0.18, 9.95], "O96": [4.67, 5.46, 6.5], "O97": [8.74, 12.15, 10.01], "O98": [7.99, 9.24, -0.45], "O99": [4.53, 5.45, 9.31], "O100": [-0.51, 8.06, 3.19], "O101": [1.48, 7.4, 7.81], "O102": [5.06, 0.07, 3.3], "O103": [2.08, 5.2, 6.36], "O104": [8.68, 3.03, 11.86], "O105": [9.85, 5.54, 1.2], "O106": [8.09, 3.37, 8.8], "O107": [9.61, 7.52, 5.27], "Si108": [2.49, 2.03, 5.08]}}, {"charge": "0", "unpaired_electrons": 0, "carriers": "on or beside the defect", "lowest_of_the_charges_tried_at_fermi_levels": "above 3.66 eV and below 4.59 eV", "formation_energy_in_r2scan_ev": 7.47, "bonds_of_the_added_Si": "O at 1.70, Hf at 2.55, Hf at 2.64, Hf at 3.11 Å", "new_bonds_between_anions": ["O65–Si108 at 1.70 Å"], "unpaired_electrons_tried_in_either_method": [0, 2], "starts": {"HSE06": 1, "r²SCAN": 22}, "largest_force_ev_per_angstrom": 0.009, "relaxed_positions_of_atoms_that_moved_over_0.15_angstrom": {"Hf1": [8.41, 4.55, 10.54], "Hf4": [5.7, 4.46, 1.76], "Hf5": [9.27, 2.74, 7.14], "Hf7": [9.56, 0.71, 4.17], "Hf8": [9.84, 9.16, 1.04], "Hf9": [4.06, 7.08, 2.91], "Hf10": [4.27, 0.49, 7.29], "Hf11": [1.54, 4.49, 4.31], "Hf12": [6.02, 9.74, 9.5], "Hf13": [2.6, 9.19, 8.6], "Hf15": [8.88, 4.37, 2.61], "Hf16": [0.84, 5.36, 8.37], "Hf17": [2.64, 2.72, 1.55], "Hf18": [4.26, 3.54, 9.94], "Hf19": [9.13, 1.35, 1.17], "Hf22": [0.95, 5.38, 0.59], "Hf23": [3.04, 7.03, 6.13], "Hf24": [1.4, 8.6, 3.56], "Hf25": [3.47, 6.75, 10.73], "Hf26": [1.35, -0.11, 6.16], "Hf27": [8.69, 7.75, 9.22], "Hf28": [3.68, 3.68, 6.81], "Hf29": [8.39, 8.03, 3.85], "Hf30": [6.06, 1.75, 3.93], "Hf31": [6.3, 4.9, 5.1], "Hf33": [1.48, -0.44, 0.91], "Hf34": [10.57, 8.69, 6.64], "Hf35": [1.64, 1.87, 9.47], "O40": [11.23, 1.55, 1.2], "O41": [2.46, 3.59, 8.54], "O42": [7.71, 1.01, 4.93], "O43": [9.44, 10.89, 2.2], "O44": [10.38, 1.49, 5.91], "O45": [9.44, 2.37, 3.09], "O46": [7.18, 6.08, 6.65], "O47": [2.3, 6.5, 4.1], "O49": [4.74, 2.59, 2.23], "O50": [7.42, 5.3, 1.23], "O53": [2.32, 1.01, 7.71], "O55": [5.51, 0.25, 5.69], "O56": [1.62, 4.46, 2.29], "O57": [1.43, 3.44, -0.01], "O58": [6.17, -0.1, 8.11], "O59": [2.57, 6.83, 1.38], "O60": [4.91, 2.42, 8.15], "O61": [8.18, 8.18, 1.86], "O62": [4.0, 7.8, 7.76], "O63": [6.98, 1.29, 2.02], "O64": [10.41, 4.43, 7.02], "O65": [2.41, 2.66, 3.64], "O66": [9.39, 9.48, 8.16], "O67": [1.89, 5.76, 10.02], "O68": [10.45, 10.74, -0.28], "O69": [3.05, 0.62, 1.53], "O70": [9.84, 6.88, 7.65], "O71": [8.12, 3.84, 5.83], "O72": [10.23, 5.1, 9.7], "O73": [3.35, 1.81, 10.63], "O74": [8.33, 0.96, 7.69], "O75": [9.53, 10.09, 5.39], "O76": [5.01, 5.37, 3.47], "O77": [4.24, 10.32, 8.64], "O78": [1.57, 8.52, 5.63], "O79": [1.02, 10.57, 4.06], "O80": [3.34, 9.04, 3.16], "O81": [6.96, 3.69, 3.31], "O82": [3.89, 4.4, 0.7], "O84": [5.77, 8.34, 2.8], "O85": [1.1, 9.2, 1.65], "O86": [5.38, 3.16, 5.36], "O87": [10.31, 4.89, 4.19], "O88": [6.1, 3.23, 10.59], "O89": [6.9, 8.4, 8.15], "O90": [10.27, 7.83, -0.41], "O91": [2.61, 8.6, 10.44], "O92": [4.52, 7.71, 4.96], "O94": [10.48, 1.99, 8.68], "O95": [1.28, -0.19, 10.0], "O96": [4.7, 5.47, 6.48], "O97": [8.72, 12.16, 10.0], "O98": [7.95, 9.22, -0.45], "O99": [4.53, 5.44, 9.31], "O100": [-0.46, 7.96, 3.16], "O101": [1.48, 7.4, 7.86], "O102": [5.08, 0.07, 3.27], "O103": [2.09, 5.21, 6.43], "O104": [8.68, 3.03, 11.88], "O105": [9.88, 5.54, 1.21], "O106": [8.07, 3.36, 8.81], "O107": [9.72, 7.47, 5.27], "Si108": [2.56, 2.04, 5.21]}}, {"charge": "−1", "unpaired_electrons": 1, "carriers": "on or beside the defect", "lowest_of_the_charges_tried_at_fermi_levels": "above 4.59 eV and below 4.76 eV", "formation_energy_in_r2scan_ev": 11.23, "correction_included_in_hse06_ev": 0.02, "bonds_of_the_added_Si": "O at 1.71, Hf at 2.54, Hf at 2.62, Hf at 3.01 Å", "new_bonds_between_anions": ["O65–Si108 at 1.71 Å"], "atoms_with_most_spin": [{"atom": "Hf28", "spin": 0.31, "from_the_added_atom_angstrom": 2.5, "bonds": "O at 2.10, O at 2.19, O at 2.21, O at 2.31, O at 2.35, Si at 2.54 Å"}, {"atom": "Hf11", "spin": 0.21, "from_the_added_atom_angstrom": 2.7, "bonds": "O at 2.01, O at 2.03, O at 2.14, O at 2.21, O at 2.41 Å"}, {"atom": "Si108", "spin": 0.11}], "other_minima": [{"uncorrected_energy_over_this_in_hse06_ev": 0.97, "unpaired_electrons": 1}], "unpaired_electrons_tried_in_either_method": [1], "starts": {"HSE06": 2, "r²SCAN": 17}, "largest_force_ev_per_angstrom": 0.01, "relaxed_positions_of_atoms_that_moved_over_0.15_angstrom": {"Hf1": [8.33, 4.45, 10.46], "Hf4": [5.7, 4.49, 1.78], "Hf5": [9.32, 2.71, 7.15], "Hf7": [9.6, 0.71, 4.19], "Hf8": [9.8, 9.16, 1.1], "Hf9": [4.08, 7.12, 2.96], "Hf10": [4.25, 0.51, 7.28], "Hf11": [1.65, 4.43, 4.38], "Hf12": [6.0, 9.72, 9.48], "Hf13": [2.6, 9.15, 8.69], "Hf15": [8.95, 4.41, 2.66], "Hf16": [0.85, 5.38, 8.45], "Hf17": [2.36, 2.45, 1.68], "Hf18": [4.3, 3.5, 9.92], "Hf19": [9.06, 1.38, 1.2], "Hf22": [1.0, 5.31, 0.72], "Hf23": [3.07, 7.04, 6.16], "Hf24": [1.39, 8.54, 3.62], "Hf25": [3.56, 6.6, 10.79], "Hf26": [1.36, -0.19, 6.21], "Hf27": [8.69, 7.72, 9.28], "Hf28": [3.66, 3.76, 6.78], "Hf29": [8.37, 8.02, 3.9], "Hf30": [6.05, 1.81, 3.94], "Hf31": [6.33, 4.89, 5.11], "Hf32": [9.17, 5.61, 5.99], "Hf33": [1.53, -0.59, 0.95], "Hf34": [10.56, 8.69, 6.72], "Hf35": [1.67, 1.83, 9.53], "O38": [5.21, 6.67, 1.19], "O40": [11.4, 1.52, 1.29], "O41": [2.47, 3.53, 8.61], "O42": [7.71, 1.01, 4.88], "O43": [9.42, 10.92, 2.22], "O44": [10.39, 1.46, 5.93], "O45": [9.48, 2.38, 3.1], "O46": [7.22, 6.06, 6.66], "O47": [2.3, 6.53, 4.15], "O48": [0.91, 10.03, 7.67], "O49": [4.7, 2.63, 2.25], "O50": [7.49, 5.21, 1.23], "O51": [7.97, 6.02, 4.08], "O52": [3.65, 10.24, 5.87], "O53": [2.3, 0.91, 7.81], "O55": [5.49, 0.31, 5.65], "O56": [1.81, 4.38, 2.36], "O57": [1.41, 3.37, 0.08], "O58": [6.16, -0.14, 8.06], "O59": [2.63, 6.79, 1.45], "O60": [4.95, 2.36, 8.16], "O61": [8.16, 8.16, 1.9], "O62": [4.01, 7.8, 7.79], "O63": [7.03, 1.39, 1.9], "O64": [10.42, 4.42, 7.13], "O65": [2.24, 2.48, 3.73], "O66": [9.41, 9.46, 8.26], "O68": [10.46, 10.79, -0.18], "O69": [3.1, 0.45, 1.57], "O70": [9.85, 6.86, 7.71], "O71": [8.17, 3.81, 5.85], "O72": [10.18, 5.09, 9.84], "O73": [3.38, 1.81, 10.76], "O74": [8.34, 0.93, 7.7], "O75": [9.53, 10.11, 5.46], "O76": [5.07, 5.4, 3.5], "O77": [4.23, 10.3, 8.66], "O78": [1.56, 8.53, 5.69], "O79": [1.02, 10.53, 4.09], "O80": [3.3, 9.07, 3.18], "O81": [6.97, 3.68, 3.35], "O82": [4.05, 4.64, 0.54], "O84": [5.75, 8.43, 2.82], "O85": [1.07, 9.09, 1.69], "O86": [5.42, 3.16, 5.41], "O87": [10.37, 4.86, 4.32], "O88": [6.18, 3.21, 10.54], "O89": [6.92, 8.38, 8.17], "O90": [10.25, 7.88, -0.37], "O91": [2.65, 8.55, 10.53], "O92": [4.51, 7.75, 4.97], "O94": [10.51, 1.97, 8.74], "O95": [1.29, -0.24, 10.07], "O96": [4.74, 5.53, 6.47], "O97": [8.72, 12.19, 10.02], "O100": [-0.53, 8.06, 3.26], "O101": [1.47, 7.43, 7.96], "O102": [5.15, 0.11, 3.22], "O103": [2.05, 5.27, 6.6], "O104": [8.91, 3.09, 11.88], "O105": [10.06, 5.67, 1.55], "O106": [8.07, 3.34, 8.76], "O107": [9.69, 7.48, 5.34], "Si108": [2.49, 2.01, 5.36]}}, {"charge": "−2", "unpaired_electrons": 0, "lowest_of_the_charges_tried_at_fermi_levels": "above 4.76 eV", "formation_energy_in_r2scan_ev": 15.39, "correction_included_in_hse06_ev": 0.16, "bonds_of_the_added_Si": "Hf at 2.51, Hf at 2.72, Hf at 2.75, Hf at 2.82, Hf at 2.84, Hf at 3.00 Å", "other_minima": [{"uncorrected_energy_over_this_in_hse06_ev": 0.19, "unpaired_electrons": 0}], "unpaired_electrons_tried_in_either_method": [0], "starts": {"HSE06": 2, "r²SCAN": 9}, "largest_force_ev_per_angstrom": 0.011, "relaxed_positions_of_atoms_that_moved_over_0.15_angstrom": {"Hf16": [0.88, 4.87, 8.53], "Hf18": [4.16, 3.42, 9.53], "Hf28": [3.52, 3.53, 5.17], "O41": [1.9, 3.56, 9.76], "O52": [3.45, 10.63, 5.79], "O53": [2.48, 0.05, 8.37], "O57": [1.25, 2.04, 0.5], "O60": [5.33, 2.22, 8.26], "O67": [1.68, 6.02, 9.98], "O73": [3.62, 1.71, 10.67], "O77": [4.67, 9.89, 8.32], "O91": [2.77, 8.41, 9.8], "O92": [4.36, 7.79, 4.79], "O94": [10.73, 1.62, 8.31], "O96": [4.55, 5.18, 5.96], "O103": [2.08, 4.95, 5.37], "Si108": [2.55, 2.68, 7.33]}}]}